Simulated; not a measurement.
{"formula": "K2UBrCl6", "space_group": "P1", "property": "relaxed structure and formation energy", "method": {"name": "r²SCAN+U (U = 1 eV on uranium)", "program": "dft", "known_error": "On oxides and halides of Ce and uranium in our tests, it missed measured formation enthalpies by 0.04 eV per atom on average."}, "notes": ["A learned potential took the relaxation's first steps, and DFT finished it. No distortion of lower symmetry was looked for, except any that an order of spins or orbitals brings, so the crystal may be unstable against one.", "The values with spin–orbit coupling rest on a further run, with no atom moved and the spins started along c. All the others leave it out.", "The hull is built from a list of measured and predicted phases of these elements, in the same method. Most of those were relaxed by a learned potential and then loosely by DFT, which in a few left the potential's cell as it was.", "The energies of the metals with a U, and of O₂, F₂ and Cl₂, each have a shift that is fitted to measured formation enthalpies.", "A label such as K1 counts that element's sites, in the structure's order.", "The formation energy is relative to bcc K, uranium's fitted energy, solid Br₂ and Cl₂'s fitted energy.", "Our list of phases has no other structure of this formula, so none was compared.", "The moments on uranium are the spins alone, without the orbital moment, which opposes the spin and is usually as large or larger. The real moments on uranium, and their order, may be quite different, or they may vanish.", "Uranium has no stable isotope, so this crystal is radioactive.", "The formation energy isn't corrected for spin–orbit coupling.", "In our tests on UO₂, CeO₂ and CeF₃, the gap in r²SCAN+U was about 1 to 3 eV too narrow (against the measured gaps in Chen and Kaltsoyannis, J. Phys. Chem. C 126, 11426, 2022; Lukens et al., Chemical Science, 2023; and Itoh et al., Journal of Luminescence, 2009).", "With spin–orbit coupling a gap in r²SCAN+U is usually too narrow, so it needn't be nearer the real one than the gap without.", "r²SCAN+U can choose the wrong magnetic order, or give one to a crystal that really has none."], "caution": "Some of these results are doubtful; see the notes after them.", "values": {"formation_energy_eV_per_atom": -1.945, "energy_above_hull_meV_per_atom": 55, "band_gap_eV": 0.89, "gap_is_direct": false, "least_direct_gap_eV": 0.93, "density_g_per_cm3": 2.79, "volume_Å3_per_atom": 36.3, "magnetic_order": "ferromagnetic", "kind_of_order_is_decided_in_this_method": false, "net_moment_μB_per_formula_unit": 1.0, "band_gap_with_spin_orbit_eV": 0.71, "dimensions_of_bonding": 3, "is_polar": true, "nearest_neighbours_Å": {"U–Cl": 2.51, "K–Br": 3.09}, "neighbours": {"K1": "2 Br at 3.17 and 3.22 Å and 4 Cl at 3.23 to 3.46 Å [distorted KBr₂Cl₄ trigonal prism]", "K2": "1 Br at 3.09 Å and 6 Cl at 3.18 to 3.58 Å", "U": "6 Cl at 2.51 to 2.56 Å [UCl₆ octahedron, angles 87 to 95°]", "Br": "3 K (1 at 3.09, 1 at 3.17 and 1 at 3.22 Å)", "Cl1, Cl2, Cl5 and Cl6": "1 U at 2.53 to 2.56 Å and 2 K at 3.18 to 3.58 Å", "Cl3 and Cl4": "1 U at 2.51 to 2.52 Å and 1 K at 3.22 to 3.39 Å"}, "lowest_mixture_of_other_formulas": [{"formula": "KUCl6", "space_group": "C2/c", "share_of_atoms": 0.8, "formation_energy_eV_per_atom": -2.003, "structure_is_by_analogy": true}, {"formula": "KBr", "space_group": "Fm-3m", "share_of_atoms": 0.2, "formation_energy_eV_per_atom": -1.988, "structure_is_from": "the Materials Project"}], "energy_above_that_mixture_meV_per_atom": 55}, "structure": {"cell": {"a": 6.029, "b": 7.571, "c": 8.259, "alpha": 97.47, "beta": 101, "gamma": 96.8}, "sites": [["K", "1a", 0, 0, 0], ["K", "1a", 0.363, 0.2244, 0.6041], ["U", "1a", 0.0684, 0.6493, 0.4173], ["Br", "1a", 0.511, 0.1237, 0.9556], ["Cl", "1a", 0.2302, 0.402, 0.2602], ["Cl", "1a", 0.3235, 0.8896, 0.3194], ["Cl", "1a", 0.3807, 0.6546, 0.6701], ["Cl", "1a", 0.7663, 0.6536, 0.1639], ["Cl", "1a", 0.8363, 0.4026, 0.5243], ["Cl", "1a", 0.9202, 0.9032, 0.5835]], "relaxed_in": "r²SCAN+U (U = 1 eV on uranium)", "before_relaxation": {"source": "a calculated one from the Alexandria database", "space_group": "P1", "cell": {"a": 6.193, "b": 7.642, "c": 8.559, "alpha": 94.96, "beta": 99.38, "gamma": 95.89}, "sites": [["K", "1a", 0, 0, 0], ["K", "1a", 0.3862, 0.1882, 0.5893], ["U", "1a", 0.0788, 0.6265, 0.4168], ["Br", "1a", 0.5003, 0.0911, 0.9348], ["Cl", "1a", 0.2343, 0.3861, 0.2601], ["Cl", "1a", 0.3161, 0.8667, 0.31], ["Cl", "1a", 0.3849, 0.6196, 0.6487], ["Cl", "1a", 0.782, 0.6398, 0.1826], ["Cl", "1a", 0.8601, 0.3799, 0.5293], ["Cl", "1a", 0.9349, 0.8703, 0.581]]}}, "notes_on_the_results": {"notes": ["The lowest orders that were compared lie within 1 meV per magnetic atom of each other, so in this method the crystal would order only below about 10 K, if at all, unless other pairs of spins couple more strongly.", "The magnetic order is undecided, since the lowest states are too close to rank with confidence.", "Occupations of the f shells' natural orbitals, out of 1 for each spin, with U = 1 eV on uranium: U, majority 1.00, 0.27, 0.26, 0.24, 0.08 × 2, 0.07 and minority 0.17, 0.16, 0.15, 0.08, 0.07 × 2, 0.00. These 5f orbitals are found without spin–orbit coupling, which would mix them, so the real states are combinations of them.", "The electrons with a U may settle in several states, and this is the lowest that a search found in this cell.", "The band gap is indirect, from the zone-boundary point k = (0.5, 0, −0.5) to the zone-boundary point k = (0, 0.5, 0). Both edges of the gap belong to the majority spin. The least direct gap within one spin lies at the zone-boundary point k = (0, 0.5, 0). Here k is in the reciprocal axes of the conventional cell."]}, "run_times": {"relaxation_and_ground_state": ["The learned potential PET-OMat, first guess at the structure, which DFT may not use (10 atoms): 10 s on 4 vCPUs (Intel Xeon).", "r²SCAN+U single point, 5 runs (10 atoms): from 44 s (18 k-points, spin-polarised, light settings) to 1.9 min (30 k-points, spin-polarised) on 4 vCPUs (Intel Xeon), summing to 6.3 min.", "r²SCAN+U single point, 15 runs (spin-polarised): from 30 s (10 atoms, 60 k-points, light settings) to 2.0 min (20 atoms, 36 k-points, light settings) on 16 vCPUs, summing to 16 min.", "r²SCAN+U search for the lowest filling of the orbitals, 2 runs (10 atoms, spin-polarised, light settings): 34 s (12 k-points) and 2.6 min (8 k-points) on 4 vCPUs (Intel Xeon).", "r²SCAN+U relaxation, 5 runs (spin-polarised): from 1.7 min (10 atoms, 60 k-points, 2 steps) to 6.4 min (10 atoms, 30 k-points, 21 steps) on 16 vCPUs (Intel Xeon), summing to 19 min.", "r²SCAN+U single point with band energies, 3 runs (10 atoms, spin-polarised): from 26 s (36 k-points, bands at 17 k-points) to 2.8 min (120 k-points, bands at 224 k-points) on 16 vCPUs (Intel Xeon), summing to 5.7 min.", "r²SCAN+U+SOC single point with band energies, 2 runs (10 atoms, 36 k-points): 1.8 min (bands at 17 k-points) and 18 min (with a search for the band edges over many further k-points) on 16 vCPUs.", "Together these used 17 vCPU-hours."]}}